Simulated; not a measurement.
{"formula": "Ni9PdAl2", "space_group": "P4/mmm", "property": "magnetocrystalline anisotropy and orbital moments", "method": {"name": "r²SCAN with spin–orbit coupling, in the projected form, by second variation, summed by tetrahedra, without the spins' canting", "program": "dft", "known_error": "On 20 ferromagnetic metals in our tests, given their measured structures and orders, it had the measured easy direction for 16 and the anisotropy constant within a factor of two for 10, but another order can reverse its sign. r²SCAN has no unique form for spins that can tilt. On 60 random magnets with small cells, in the DFT code but with smearing, older PAW data and coarser k-meshes, the spin–orbit part in its multicollinear form, which we trust less, differed from the projected form's by a median of 21%, and had the other sign for 6."}, "notes": ["The anisotropy is for 0 K, and includes the dipolar energy. We haven't tested the orbital moments against measurements.", "An element's sites are numbered as they come in the structure.", "The remaining notes are on the crystal's structure and ground state.", "r²SCAN can give a metal moments that are too large, or that the real one lacks, and can choose the wrong order."], "structure": {"cell": {"a": 3.559, "c": 10.64}, "sites": [["Ni", "1a", 0, 0, 0], ["Ni", "2e", 0, 0.5, 0.5], ["Ni", "2g", 0, 0, 0.3357], ["Ni", "4i", 0, 0.5, 0.1727], ["Pd", "1c", 0.5, 0.5, 0], ["Al", "2h", 0.5, 0.5, 0.3363]], "relaxed_in": "r²SCAN", "starting_structure": "a calculated one from the Materials Project"}, "values": {"anisotropy_constant_MJ_per_m3": -0.33, "anisotropy_energy_meV_per_magnetic_atom": -0.04, "easy_plane_at_right_angles_to": "c", "direction_is_clear_of_the_k_point_error": true, "field_that_turns_it_out_of_the_plane_T": 2.1, "spin_magnetisation_T": 0.39, "orbital_moments_μB": {"spins along c": {"Ni1": 0.059, "Ni2": 0.021, "Ni3": 0.023, "Ni4": 0.04, "Pd": 0.028}, "spins along a": {"Ni1": 0.04, "Ni2": 0.018, "Ni3": 0.029, "Ni4": 0.036, "Pd": 0.036}}}, "ground_state": {"method": "r²SCAN", "program": "dft", "energy_above_hull_meV_per_atom": 64, "magnetic_order": "ferromagnetic"}, "notes_on_the_results": {"notes": ["Spin–orbit coupling is added to the collinear state by second variation. In r²SCAN the spin moments within atomic spheres are Ni1 0.72, Ni2 0.36, Ni3 0.49, Ni4 0.61, Pd 0.25, Al −0.03 μB. The magnetic atoms are taken to be those of Ni1, Ni3 and Ni4.", "The spins lie in the plane at right angles to c. Along c they cost 0.040 meV per magnetic atom more, so K = −0.333 MJ/m³, to within about 0.043 from the k-points and how they are summed.", "In meV per magnetic atom, the energy along a less that along c is made of −0.0381 from spin–orbit coupling in second variation with smearing, −0.0015 from removing the smearing and −0.0004 from the dipolar fields between the atoms (without a sample's shape). Half the change in each element's spin–orbit energy is Ni +0.0462, Pd −0.0839, Al −0.0001. That splits what two elements cause together equally between them, and would add up to the first part if second order were exact.", "Orbital moments are means over a site's atoms, projected on orthogonalised (Löwdin) atomic orbitals, in second variation, and positive where parallel to the atom's spin.", "As a magnet it has no easy axis, and so no magnetic hardness.", "The dipolar part is summed over the spin density of the run without spin–orbit coupling. It leaves out each atom's field on itself, taking an atom to be all the points that lie nearest to it.", "In its projected form, r²SCAN sees the spin density only along the direction that is being tested, so a tilt of the spins away from that direction has no exchange field. Symmetry lets the spins cant when they lie along some of these directions. The projected form leaves out the energy of that canting, which can exceed the whole anisotropy, and reverse its sign.", "The finest k-mesh has 2,304 points. The directions' energies are summed on it by tetrahedra, which have no smearing but converge more slowly with the k-mesh. The density, the spin and orbital moments and the elements' shares have a Gaussian smearing of 0.1 eV. The PAW data and the cutoff, of 528 eV, are the defaults of the DFT code."]}, "run_times": {"this_property": ["r²SCAN single point (12 atoms, 288 k-points, spin-polarised): 40 s on 4 vCPUs (Intel Xeon).", "NumPy and SciPy, dipolar sum over the spin density: 8 s on 4 vCPUs (Intel Xeon).", "r²SCAN single point with force-theorem magnetic anisotropy, continued from the converged state (12 atoms, 288 k-points, 2,304-point k-mesh for the non-self-consistent bands, spin-polarised): 7.5 min on 4 vCPUs (Intel Xeon).", "Together these used 33 vCPU-minutes."]}}